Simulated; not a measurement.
{"step": "Al(N(CH3)2)Br2* → Al(N(CH3)2)Br* + Br*", "face": "Al₃Sc(111)", "about": "Part of a network of reactions for the thermal atomic layer deposition of Al3Sc on itself. The slab was cut from the crystal at rev-vdW-DF2's lattice (a = 4.094 Å), and is 7.3 Å thick, with its lowest 50% of atoms held and Al and Sc outermost. In rev-vdW-DF2 it had the lowest surface energy of 9 endings of 5 low-index faces that aren't polar, each in its smallest cell, at chemical potentials midway between those of the film's equilibria with its two neighbouring solids. In rev-vdW-DF2's tests of this slab with Cl, CO and an adatom, a finer k-mesh than the energies' moved an energy of adsorption by up to 0.03 eV (2.3%), a wider cell (where the site was the same) by 0.04 eV (2.8%), and more held layers by 0.11 eV (7.6%), where the percentages are of those energies' mean size.", "method": "Plane-wave PAW DFT in our DFT code. rev-vdW-DF2 made the structures and vibrations, from starts that learned potentials proposed, and r²SCAN+rVV10, optB88-vdW and RPBE are single points on those structures. optB88-vdW is close kin to rev-vdW-DF2, so their agreement shows little, and RPBE has no dispersion, so it binds large fragments too weakly. A star marks what is adsorbed. Each fragment is alone in its cell on a clean face, where a film that grows is crowded and rough. Energies are electronic, with no zero-point energy unless they say so. The slab is Al48Sc16, with its lowest 32 atoms held, in a cell of 1.16 nm² by 25 Å, with a dipole correction. Its k-mesh is 2×2 shifted for structures and 3×3 shifted for energies, which are extrapolated from a Gaussian smearing of 0.2 eV. Each energy had a search for lower electronic states. rev-vdW-DF2's also tested for a magnet, and the other methods have spin only where it found one. Wavenumbers are with the slab held still, so by the reduced mass the stretch of a bond to one of its atoms is too low, by up to about half where that atom is much the lighter. Reactants and products are each at their lowest found, and apart, from runs that aren't among those timed here. Free molecules and solids were relaxed in rev-vdW-DF2 too, in cells and meshes of their own, and each method has one cutoff for them and the slab. Atoms count as bonded within 1.22 times the sum of their covalent radii plus 0.1 Å, and hollows of different stacking aren't told apart.", "search": "The learned potential PET-MAD began 18 scans and 40 guesses with the bonds half made, and refined the lowest, which it also tried at 24 other places. Another learned potential climbed from 32 copies of the lowest tops. DFT tried 4 of the lowest paths, and a lower one may exist. Moves between sites and conformers are taken to be faster than the step. One calculator jumped between all these structures, which is the likely cause of any warning on its trajectory's energy.", "known_errors": ["Against 15 barriers of small molecules on Ru, Rh, Ir and NiAl, derived from measurements (three are those of functionals that match molecular beams, one of them RPBE), the mean absolute error was 0.41 eV (46% of the mean size) in rev-vdW-DF2, 0.50 (55%) in r²SCAN+rVV10, 0.35 (39%) in optB88-vdW and 0.16 (18%) in RPBE. On average rev-vdW-DF2 put the 7 from the gas 0.56 eV (77%) too low, the 5 splittings on the surface 0.29 eV (31%) too low and the 3 recombinations 0.28 eV (22%) too high. In rev-vdW-DF2, 29 differences between them of over 0.2 eV (0.87 on average) were 58% off, and 86% had the right sign. So rev-vdW-DF2 missed our pass mark (0.2 eV and 25%, with differences under 50% off and 85% right in sign). RPBE met it. Trends between faces are barely tested. No measured case had a halogen, a precursor or a large ligand, or was on Mo or a silicide.", "In all 26 whole reactions that were checked against tabulated enthalpies (of metal halides, carbonyls and RuO₄), all four methods put the way from the gaseous precursor to the film too far uphill, by a mean 1.6 to 1.9 eV a molecule (47% to 57% of the mean size). Their spread doesn't show this error, and how it's shared among the steps is unknown.", "A random 162 steps were searched again on PET-MAD alone, about three times as hard and from another seed. In rev-vdW-DF2 its top was over 0.1 eV lower (about 14% of a typical barrier) in 24, and that much higher in 11. Only 10 of the lower ones were converged saddles that lead to the products, and those were at most 0.5 eV lower.", "As a test of the program alone, VASP made r²SCAN+rVV10 single points on the same structures for 1099 steps of smaller fragments without spin. Its barriers differed from our DFT code's by a mean 0.004 eV (0.6% of their mean size), and by at most 0.03."], "outcome": "The top is a saddle that was converged on DFT's forces, with a negative curvature along its mode. DFT relaxations from its two sides gave the structures before and after it. Those could stop at 0.05 eV/Å, so either may be a shelf and no true minimum.", "top_above_the_reactants_eV": {"rev-vdW-DF2": 0.06, "r²SCAN+rVV10": 0.11, "optB88-vdW": 0.08, "RPBE": 0.06, "range": "0.05 eV, of values near zero (0.05 eV without RPBE)"}, "top_above_the_free_molecule_eV": {"rev-vdW-DF2": -2.02, "r²SCAN+rVV10": -2.05, "optB88-vdW": -2.07, "RPBE": -0.74, "range": "1.33 eV, 77% of their mean size (0.05 eV without RPBE)", "signs": "agree"}, "reaction_energy_eV": {"rev-vdW-DF2": -0.19, "r²SCAN+rVV10": -0.19, "optB88-vdW": -0.15, "RPBE": -0.26, "range": "0.11 eV, 56% of their mean size (0.04 eV without RPBE)", "signs": "agree"}, "rates": {"about": "By transition-state theory, at kT/h over the highest in free energy of the top and the two sides, with no tunnelling, diffusion or count of equivalent paths. Where two fragments meet, a constant is per site, and is to be multiplied by both coverages. The adsorbate's atoms vibrate harmonically on a rigid slab, with imaginary modes and those under 50 cm⁻¹ raised to that, which understates the entropy of what is loosely bound.", "°C": [200, 300, 400], "forward": {"rev-vdW-DF2_zero_point_change_to_the_top_eV": -0.03, "rev-vdW-DF2_prefactor_over_the_top_at_300_°C_per_s": "1.5e+13", "log10_rate_constant_per_s": {"rev-vdW-DF2": [12.9, 12.9, 13.0], "r²SCAN+rVV10": [12.3, 12.5, 12.6], "optB88-vdW": [12.5, 12.7, 12.8], "RPBE": [12.8, 12.9, 13.0], "range": [0.6, 0.4, 0.4], "range_without_RPBE": [0.6, 0.4, 0.4]}}, "backward": {"rev-vdW-DF2_zero_point_change_to_the_top_eV": 0.0, "rev-vdW-DF2_prefactor_over_the_top_at_300_°C_per_s": "2.6e+12", "log10_rate_constant_per_s": {"rev-vdW-DF2": [9.8, 10.3, 10.6], "r²SCAN+rVV10": [9.3, 9.9, 10.3], "optB88-vdW": [9.9, 10.3, 10.7], "RPBE": [9.1, 9.6, 10.1], "range": [0.8, 0.7, 0.6], "range_without_RPBE": [0.6, 0.4, 0.4]}}, "from_the_gas": {"about": "Of an ideal gas that is trapped at every collision, and then either leaves or takes this step, on 15 sites a nm².", "collisions_per_site_and_s_at_10_Pa": [5300.0, 4800.0, 4500.0], "log10_chance_per_collision": {"rev-vdW-DF2": [0.0, 0.0, 0.0], "r²SCAN+rVV10": [0.0, 0.0, 0.0], "optB88-vdW": [0.0, 0.0, 0.0], "RPBE": [0.0, 0.0, -0.2], "range": [0.0, 0.0, 0.2], "range_without_RPBE": [0.0, 0.0, 0.0]}}}, "in_rev-vdW-DF2": {"apart": {"Al(N(CH3)2)Br2*": "Al to 2 Al and 1 Sc; Br to 1 Sc; N to 1 Al", "Al(N(CH3)2)Br*": "Al to 2 Al and 1 Sc; N to 1 Sc", "Br*": "Br to 2 Al and 1 Sc"}, "along_the_path": {"before": {"eV_against_the_top_on_the_structures_mesh": -0.04, "parting_Al1–Br3_Å": 2.59, "bonded": "Al to 2 Al and 1 Sc; Br to 1 Al and 1 Sc; N to 1 Sc"}, "top": {"eV_against_the_top_on_the_structures_mesh": 0.0, "parting_Al1–Br3_Å": 3.16, "bonded": "Al to 2 Al and 1 Sc; Br to 2 Al and 1 Sc; N to 1 Sc"}, "after": {"eV_against_the_top_on_the_structures_mesh": -0.01, "parting_Al1–Br3_Å": 3.55, "bonded": "Al to 1 Al and 1 Sc; Br to 1 Al and 1 Sc; N to 1 Sc"}}, "at_the_top": {"bonds_to_the_slab_Å": {"Al1–Al(s)": [2.57, 3.11], "Al1–Sc(s)": [2.89], "Br3–Sc(s)": [2.69], "Br3–Al(s)": [2.95, 2.97], "N8–Sc(s)": [2.38]}, "own_bonds_Å": {"Al1–Br2": 2.29, "Al1–N8": 1.89, "C4–N8": 1.48, "N8–C9": 1.48}, "bader_charge_e": -1.16, "bader_charges_e": {"Al1": 1.14, "Br2": -0.77, "Br3": -0.7, "C4": 0.29, "N8": -1.41, "C9": 0.3}, "work_function_eV": {"clean": 4.43, "with_it": 4.58}, "d_band_centre_of_the_bonded_atoms_when_clean_eV": 1.95, "largest_move_of_a_slab_atom_Å": 0.23, "wavenumbers_cm-1": "3i 27 33 52 60 66 79 128 136 163 172 232 258 267 331 395 443 555 897 1017 1073 1088 1124 1206 1384 1411 1420 1433 1434 1450 2880 2885 2926 2938 2983 2986", "structure_Å": "Al1 0.00 0.00 2.16; Br2 0.92 -0.88 4.06; Br3 -2.08 -2.38 2.17; C4 0.32 2.65 3.13; H5 1.34 2.55 2.73; H6 0.34 2.42 4.21; H7 0.02 3.71 3.00; N8 -0.62 1.77 2.41; C9 -1.94 1.88 3.07; H10 -2.35 2.89 2.93; H11 -2.65 1.16 2.64; H12 -1.86 1.68 4.15; Sc(s) -0.52 1.88 0.03; Al(s) -2.00 -0.53 -0.16; Al(s) 0.99 -0.67 -0.12; Sc(s) -3.37 -3.12 -0.07; Al(s) -0.42 -3.22 -0.12"}}, "notes": ["No barrier was sought between the gas and its adsorbed state."], "run_times": ["a search for a fragment's poses with the learned potential PET-MAD (76 atoms): 542 s on 16 vCPUs (AMD EPYC).", "a search for a step's saddles with the learned potential PET-MAD (76 atoms): 484 s on 16 vCPUs (Intel Xeon).", "rev-vdW-DF2 search for a saddle and its ends in our DFT code, with the learned potential PET-MAD choosing the steps, 2 runs (76 atoms): 247 to 619 s each on 16 vCPUs (Intel Xeon).", "rev-vdW-DF2 relaxation of a slab in our DFT code (64 atoms): 17 s on 16 vCPUs (AMD EPYC).", "rev-vdW-DF2 single point on a slab in our DFT code, with a search for lower electronic states, 3 runs (64 to 76 atoms): 14 to 566 s each on 16 vCPUs (AMD EPYC, Intel Xeon).", "r²SCAN+rVV10 single point on a slab in our DFT code, with a search for lower electronic states, 2 runs (64 to 76 atoms): 59 to 68 s each on 16 vCPUs (AMD EPYC).", "optB88-vdW single point on a slab in our DFT code, with a search for lower electronic states, 2 runs (64 to 76 atoms): 23 to 65 s each on 16 vCPUs (AMD EPYC, Intel Xeon).", "RPBE single point on a slab in our DFT code, with a search for lower electronic states, 2 runs (64 to 76 atoms): 12 to 27 s each on 16 vCPUs (AMD EPYC).", "searches for saddles and their ends with a learned potential, and not DFT (76 atoms): 16 s on one shared H100.", "rev-vdW-DF2 force constants of an adsorbate by finite differences in our DFT code, 2 runs (76 atoms): 664 to 1,299 s each on 16 vCPUs (Intel Xeon)."]}